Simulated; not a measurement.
{"formula": "KNaSn2F6", "space_group": "R3", "property": "effective masses", "method": {"name": "r²SCAN without spin–orbit coupling or phonons, as the bare bands' conductivity masses, averaged over each edge's carriers at 300 K", "program": "The DFT code and BoltzTraP2 26.3.1", "known_error": "We have no test on bands as narrow as its holes', whose masses depend strongly on the functional, and whose real carriers often hop as small polarons, while in our tests the electrons' masses of 12 semiconductors were 8% off HSE06's."}, "notes": ["A carrier's mass is the harmonic mean over directions.", "The distance to the next band is the least at one k-point, among the states within 0.1 eV of the edge.", "Coordinates of k are in the reciprocal axes of the conventional cell.", "The remaining notes are on the crystal's structure and ground state.", "The gap of a halide in r²SCAN is typically 25 to 35% too narrow, by our tests."], "values": {"electron_mass_mₑ": 0.76, "electron_masses_by_direction_mₑ": {"in the ab plane": 0.75, "along c": 0.79}, "electron_density_of_states_mass_mₑ": 1.7, "effective_density_of_conduction_states_at_300_K_per_cm3": 5.4e+19, "conduction_bottom_at": "zone-boundary point k = (0, 0.5, 1)", "distance_to_the_next_conduction_band_eV": 0.38, "hole_mass_mₑ": 5.8, "hole_masses_by_direction_mₑ": {"in the ab plane": 5.4, "along c": 6.8}, "hole_density_of_states_mass_mₑ": 11, "effective_density_of_valence_states_at_300_K_per_cm3": 8.7e+20, "valence_top_at": "near k = (0, 0, 0.76)", "distance_to_the_next_valence_band_eV": 0.31}, "structure": {"cell": {"a": 6.616, "c": 14.58}, "sites": [["K", "3a", 0, 0, 0], ["Na", "3a", 0, 0, 0.4794], ["Sn", "3a", 0, 0, 0.2588], ["Sn", "3a", 0, 0, 0.7619], ["F", "9b", -0.0212, 0.2217, 0.3523], ["F", "9b", 0.1249, 0.7319, 0.5176]], "relaxed_in": "r²SCAN", "starting_structure": "a calculated one from the Alexandria database"}, "ground_state": {"method": "r²SCAN", "program": "dft", "energy_above_hull_meV_per_atom": 53, "magnetic_order": "none"}, "run_times": {"this_property": ["r²SCAN single point with band energies (10 atoms, 4×4×4 k-mesh, bands at 60 k-points): 41 s on 4 vCPUs (Intel Xeon).", "r²SCAN single point with band energies, 4 runs (10 atoms, 4×4×4 k-mesh): from 14 s (bands at 261 k-points) to 31 s (bands at 320 k-points) on 16 vCPUs (Intel Xeon), summing to 80 s.", "BoltzTraP2, band interpolation and Boltzmann transport (10 atoms, 4 bands, 570 irreducible k-points): 7 s on 4 vCPUs (AMD EPYC).", "Together these used 25 vCPU-minutes."]}}